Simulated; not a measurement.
{"formula": "CaCuF5", "space_group": "C2/c", "property": "infrared spectrum", "method": {"name": "r²SCAN, from the harmonic vibrations at Γ and the Born charges, with those charges from Berry phases, and with the electronic permittivity in HSE06", "program": "dft", "known_error": "In our tests of r²SCAN on 200 measured infrared and Raman lines of 41 crystals, half of the frequencies were within 1.6% and nine in ten within 7%, soft ones worst, but no intensity was compared with a measurement; none of those tests was on a magnet."}, "notes": ["In our tests HSE06's electronic permittivity was 5% below the measured one in MnO, and 7 to 25% below PBEsol+U's in four oxides.", "By symmetry, the optical modes are 8Ag + 10Bg, seen in Raman spectra alone; and 10Au + 11Bu, seen in infrared spectra alone.", "Only a few kinds of bond are examined in naming a mode's motion, so it may also stretch others.", "The magnetic order has less symmetry than the atoms, and the modes are averaged over its domains, so any splitting that it causes is left out.", "The lines are at their harmonic, transverse frequencies. Stability away from Γ wasn't calculated. Intensities are areas, averaged over directions and for a mole of the formula as it's written. A relative one has the largest as 100, and is null where symmetry forbids the line. Brackets give the direction of the field that is absorbed. Only the main shares of the kinetic energy are given.", "The remaining notes are on the crystal's structure and ground state.", "r²SCAN can choose the wrong magnetic order, or give one to a crystal that really has none."], "caution": "Some of these results are doubtful; see the notes after them.", "values": {"infrared_active_lines": 21, "strongest_line_cm-1": 561, "its_intensity_km_per_mol": 550, "total_intensity_km_per_mol": 2195, "highest_polar_longitudinal_frequency_cm-1": 663, "lines": [{"frequency_cm-1": 26, "symmetry": "Bg", "relative_intensity": null, "raman_active": true, "kinetic_energy": "F 100%"}, {"frequency_cm-1": 44, "symmetry": "Bg", "relative_intensity": null, "raman_active": true, "kinetic_energy": "F 99%"}, {"frequency_cm-1": 60, "symmetry": "Ag", "relative_intensity": null, "raman_active": true, "kinetic_energy": "F 100%"}, {"frequency_cm-1": 119, "symmetry": "Bu (⊥ b)", "relative_intensity": 2, "raman_active": false, "kinetic_energy": "F 71%, Cu 24%"}, {"frequency_cm-1": 137, "symmetry": "Bu (⊥ b)", "relative_intensity": 9, "raman_active": false, "kinetic_energy": "F 61%, Ca 34%"}, {"frequency_cm-1": 141, "symmetry": "Au (∥ b)", "relative_intensity": 2, "raman_active": false, "kinetic_energy": "F 81%, Cu 16%"}, {"frequency_cm-1": 153, "symmetry": "Ag", "relative_intensity": null, "raman_active": true, "kinetic_energy": "F 99%"}, {"frequency_cm-1": 166, "symmetry": "Ag", "relative_intensity": null, "raman_active": true, "kinetic_energy": "Ca 63%, F 37%"}, {"frequency_cm-1": 173, "symmetry": "Au (∥ b)", "relative_intensity": 5, "raman_active": false, "kinetic_energy": "F 81%"}, {"frequency_cm-1": 182, "symmetry": "Au (∥ b)", "relative_intensity": 16, "raman_active": false, "kinetic_energy": "F 73%, Ca 15%"}, {"frequency_cm-1": 203, "symmetry": "Bu (⊥ b)", "relative_intensity": 0, "raman_active": false, "kinetic_energy": "F 97%"}, {"frequency_cm-1": 205, "symmetry": "Ag", "relative_intensity": null, "raman_active": true, "kinetic_energy": "F 74%, Ca 26%"}, {"frequency_cm-1": 222, "symmetry": "Bg", "relative_intensity": null, "raman_active": true, "kinetic_energy": "Ca 85%, F 15%"}, {"frequency_cm-1": 223, "symmetry": "Bu (⊥ b)", "relative_intensity": 3, "raman_active": false, "kinetic_energy": "Cu 43%, F 41%, Ca 16%"}, {"frequency_cm-1": 239, "symmetry": "Ag", "relative_intensity": null, "raman_active": true, "kinetic_energy": "F 98%"}, {"frequency_cm-1": 240, "symmetry": "Bu (⊥ b)", "relative_intensity": 27, "raman_active": false, "kinetic_energy": "F 57%, Ca 41%"}, {"frequency_cm-1": 242, "symmetry": "Bg", "relative_intensity": null, "raman_active": true, "kinetic_energy": "F 80%, Ca 20%"}, {"frequency_cm-1": 246, "symmetry": "Au (∥ b)", "relative_intensity": 24, "raman_active": false, "kinetic_energy": "F 52%, Ca 43%"}, {"frequency_cm-1": 251, "symmetry": "Bu (⊥ b)", "relative_intensity": 2, "raman_active": false, "kinetic_energy": "F 63%, Cu 31%"}, {"frequency_cm-1": 257, "symmetry": "Bg", "relative_intensity": null, "raman_active": true, "kinetic_energy": "F 90%"}, {"frequency_cm-1": 262, "symmetry": "Bg", "relative_intensity": null, "raman_active": true, "kinetic_energy": "F 95%"}, {"frequency_cm-1": 263, "symmetry": "Au (∥ b)", "relative_intensity": 0, "raman_active": false, "kinetic_energy": "F 57%, Cu 43%"}, {"frequency_cm-1": 271, "symmetry": "Au (∥ b)", "relative_intensity": 2, "raman_active": false, "kinetic_energy": "F 72%, Cu 26%"}, {"frequency_cm-1": 289, "symmetry": "Bg", "relative_intensity": null, "raman_active": true, "kinetic_energy": "Ca 71%, F 29%"}, {"frequency_cm-1": 299, "symmetry": "Au (∥ b)", "relative_intensity": 0, "raman_active": false, "kinetic_energy": "F 55%, Cu 38%"}, {"frequency_cm-1": 313, "symmetry": "Bu (⊥ b)", "relative_intensity": 9, "raman_active": false, "kinetic_energy": "Cu 39%, Ca 35%, F 26%"}, {"frequency_cm-1": 319, "symmetry": "Bu (⊥ b)", "relative_intensity": 57, "raman_active": false, "kinetic_energy": "F 63%, Ca 20%, Cu 17%"}, {"frequency_cm-1": 319, "symmetry": "Ag", "relative_intensity": null, "raman_active": true, "kinetic_energy": "F 93%"}, {"frequency_cm-1": 382, "symmetry": "Au (∥ b)", "relative_intensity": 2, "raman_active": false, "kinetic_energy": "Cu 59%, F 38%"}, {"frequency_cm-1": 436, "symmetry": "Bg", "relative_intensity": null, "raman_active": true, "kinetic_energy": "F 99%", "motion": "stretches Cu–F"}, {"frequency_cm-1": 443, "symmetry": "Ag", "relative_intensity": null, "raman_active": true, "kinetic_energy": "F 100%", "motion": "stretches Cu–F"}, {"frequency_cm-1": 467, "symmetry": "Bg", "relative_intensity": null, "raman_active": true, "kinetic_energy": "F 97%", "motion": "stretches Cu–F"}, {"frequency_cm-1": 473, "symmetry": "Bu (⊥ b)", "relative_intensity": 33, "raman_active": false, "kinetic_energy": "F 70%, Cu 30%", "motion": "stretches Cu–F"}, {"frequency_cm-1": 481, "symmetry": "Au (∥ b)", "relative_intensity": 67, "raman_active": false, "kinetic_energy": "F 68%, Cu 32%", "motion": "stretches Cu–F"}, {"frequency_cm-1": 497, "symmetry": "Bu (⊥ b)", "relative_intensity": 37, "raman_active": false, "kinetic_energy": "F 85%", "motion": "stretches Cu–F"}, {"frequency_cm-1": 557, "symmetry": "Ag", "relative_intensity": null, "raman_active": true, "kinetic_energy": "F 100%", "motion": "stretches Cu–F"}, {"frequency_cm-1": 558, "symmetry": "Bg", "relative_intensity": null, "raman_active": true, "kinetic_energy": "F 96%", "motion": "stretches Cu–F"}, {"frequency_cm-1": 561, "symmetry": "Bu (⊥ b)", "relative_intensity": 100, "raman_active": false, "kinetic_energy": "F 71%, Cu 28%", "motion": "stretches Cu–F"}, {"frequency_cm-1": 584, "symmetry": "Au (∥ b)", "relative_intensity": 2, "raman_active": false, "kinetic_energy": "F 74%, Cu 26%", "motion": "stretches Cu–F"}]}, "structure": {"cell": {"a": 8.902, "b": 6.374, "c": 7.491, "beta": 114.98}, "sites": [["Ca", "4e", 0, 0.454, 0.25], ["Cu", "4a", 0, 0, 0], ["F", "4e", 0, 0.0663, 0.25], ["F", "8f", 0.0132, 0.293, 0.9747], ["F", "8f", 0.2278, 0.0221, 0.6173]], "relaxed_in": "r²SCAN", "starting_structure": "a calculated one from the Alexandria database"}, "ground_state": {"method": "r²SCAN", "program": "dft", "energy_above_hull_meV_per_atom": 9, "magnetic_order": "antiferromagnetic"}, "notes_on_the_results": {"notes": ["The Born charges, as means over directions and each element's atoms, are 2.69 for Ca, 2.77 for Cu and −1.09 for F. A line's dipole needn't follow from the mean Born charges, since their principal values run from 2.39 to 3.49 for Cu and from −2.47 to −0.29 for F.", "The lowest vibration at Γ, at 26 cm⁻¹, is too near zero to tell whether the crystal would distort.", "The remaining notes are on the crystal's structure and ground state.", "The crystal's relaxation began in space group P-1 with 14 atoms in the primitive cell, and ended within 0.03 Å of the higher symmetry of space group C2/c.", "Without a U, the gap in r²SCAN of a compound with moments on an open d shell can be several times too narrow."]}, "run_times": {"this_property": ["r²SCAN finite-difference Γ-point phonons with their ground state (28 atoms, 72 k-points, spin-polarised): 16 min on 16 vCPUs (AMD EPYC).", "r²SCAN single point with Berry-phase polarisation, 43 runs (28 atoms, 140 k-points, spin-polarised): 30 s to 1.7 min each on 16 vCPUs (AMD EPYC), summing to 55 min.", "HSE06 single point (28 atoms, 24 k-points, spin-polarised): 54 s on 16 vCPUs (AMD EPYC).", "HSE06 DFPT permittivity and Born charges with their ground state (28 atoms, 24 k-points, further k-points of its own for the field's response, spin-polarised): 8.6 min on 32 vCPUs (AMD EPYC).", "Together these used 24 vCPU-hours."]}}